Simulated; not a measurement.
{"formula": "LaZrSbO6", "space_group": "P312", "property": "refractive index and optical absorption", "method": {"name": "r²SCAN by independent particles, moved to HSE06's gap, without excitons, local fields, phonons or spin–orbit coupling", "program": "dft", "known_error": "In our tests on 54 crystals with direct gaps over 1.2 eV, it missed the refractive index measured below the gap by 3% on average, while Abbe numbers were about a quarter too high, and absorption near the edge was often only half the measured."}, "notes": ["If p, d or f levels of Sb form a band edge, spin–orbit coupling mixes them, which can brighten a weak or forbidden transition, though not one that parity forbids, and can shrink the spread between polarisations. r²SCAN misplaces the f levels of La, so the transitions from or to them are unreliable.", "The remaining notes are on the crystal's structure and ground state.", "The gap in r²SCAN is typically 20 to 30% too narrow, by our tests."], "structure": {"cell": {"a": 5.419, "c": 5.141}, "sites": [["La", "1a", 0, 0, 0], ["Zr", "1d", "1/3", "2/3", 0.5], ["Sb", "1f", "2/3", "1/3", 0.5], ["O", "6l", 0.3749, 0.0154, 0.2846]], "relaxed_in": "r²SCAN", "starting_structure": "a calculated one, made by putting other elements into a structure from the Materials Project or the Crystallography Open Database and relaxing it with the learned potential PET-OMat"}, "values": {"refractive_index_at_long_wavelengths": 1.91, "electronic_permittivity": 3.67, "refractive_index_at_589_nm": 1.95, "refractive_index_at_589_nm_by_polarisation": {"across c": 1.97, "along c": 1.9}, "birefringence_at_long_wavelengths": 0.069, "birefringence_at_589_nm": 0.074, "abbe_number": 42, "onset_of_direct_absorption_at_1_per_μm_eV": 5.56, "onset_above_band_gap_eV": 0.48, "onset_of_direct_absorption_at_10_per_μm_eV": 5.95, "direct_absorption_at_589_nm_per_μm": 0, "efficiency_of_an_ideal_solar_cell_0.5_μm_thick_by_direct_absorption_percent": 0.0}, "ground_state": {"method": "r²SCAN", "program": "dft", "energy_above_hull_meV_per_atom": 50, "magnetic_order": "none"}, "notes_on_the_results": {"notes": ["Every transition is moved up by 1.10 eV, which makes the least direct gap 5.08 eV, as in HSE06. That is also its band gap.", "The transition across r²SCAN's least direct gap, at Γ, is forbidden or nearly so: its Kane energy 2|p|²/m is under 0.01 eV. The first transition at that point whose mean Kane energy is 1 eV or more lies 0.88 eV higher.", "Direct absorption that is under 1 per μm, but can still matter in a thick piece, begins at the least direct gap of 5.08 eV.", "Some polarisation reaches 1 per μm at 5.46 eV, and at 5.59 eV all of them do, a spread of 0.12 eV. By axis, it is first reached at 5.59 eV across c and 5.46 eV along c.", "Up to 12 eV, the mean ε₂, smoothed by 0.1 eV, has peaks of 2.7 at 6.5 eV, 5.1 at 8.4 eV and 6.5 at 9.9 eV.", "The onsets share the error of HSE06's gap. In our tests on crystals other than halides to which it gave 4 to 6 eV, HSE06 missed 14 measured band gaps by 0.4 eV on average, nearly always too narrow, and 28 edges of absorption by as much, either way."]}, "run_times": {"this_property": ["HSE06 single point with band energies (9 atoms, 4×4×4 k-mesh, bands at 2 k-points): 23 s on 16 vCPUs (AMD EPYC).", "r²SCAN single point with independent-particle optics (9 atoms, 150 k-points, 83 bands, k·p interpolation between the k-points): 36 s on 4 vCPUs (AMD EPYC).", "r²SCAN single point with independent-particle optics (9 atoms, 150 k-points, 1 k-point for the optics, 34 empty bands): 14 s on 4 vCPUs (AMD EPYC).", "Together these used 9.5 vCPU-minutes."]}}